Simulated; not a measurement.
{"formula": "C24H22N2O22V2", "space_group": "P-1", "property": "Bader charges", "method": {"name": "r²SCAN+rVV10, with Bader's analysis of the density", "program": "our DFT code", "known_error": "In our tests on over 100 crystals, our DFT code's and VASP's mean charges of an element differed by 0.01 e in the median, and by about 0.3 e at most, in perchlorates, where our DFT code's match a calculation with all the electrons."}, "notes": ["Sites are numbered by element in the order of the structure's list, and are given only where an element's atoms differ by 0.05 e or more.", "A Bader charge is not an oxidation state: in a salt it's usually smaller, and in an alloy it also counts how the atoms share the space.", "Our own script averages the atoms' charges, and gives any maximum of the density on a bond between two like atoms of a non-metal or metalloid to those atoms.", "The remaining notes are on the crystal's structure and ground state.", "Without a U, the gap in r²SCAN+rVV10 of a compound with moments on an open d shell can be several times too narrow.", "r²SCAN+rVV10 can choose the wrong magnetic order, or give one to a crystal that really has none."], "caution": "The crystal's structure or ground state is in some doubt; see the notes after the results.", "values": {"mean_charges_e": {"N": -1.35, "H": 0.45, "V": 1.98, "C": 0.67, "O": -1.24}, "charges_of_unlike_sites_e": {"H1": 0.1, "H2": 0.12, "H3": 0.67, "H4": 0.11, "H5": 0.64, "H6": 0.67, "H7": 0.12, "H8": 0.65, "H9": 0.63, "H10": 0.64, "H11": 0.63, "C1": 0.55, "C2": 0.01, "C3": 0.0, "C4": 0.53, "C5": -0.02, "C6": 0.01, "C7": 1.74, "C8": 0.02, "C9": 0.0, "C10": 1.74, "C11": 1.74, "C12": 1.67, "O1": -1.25, "O2": -1.24, "O3": -1.24, "O4": -1.28, "O5": -1.22, "O6": -1.22, "O7": -1.24, "O8": -1.23, "O9": -1.23, "O10": -1.21, "O11": -1.26}, "mean_basin_volumes_Å3": {"N": 11.4, "H": 3.5, "V": 7.9, "C": 8.3, "O": 16.3}}, "structure": {"cell": {"a": 7.885, "b": 9.644, "c": 9.775, "alpha": 101.72, "beta": 108.77, "gamma": 91.39}, "sites": [["N", "2i", 0.1321, 0.2212, 0.4145], ["H", "2i", 0.087, 0.758, 0.0979], ["H", "2i", 0.1233, 0.0846, 0.7643], ["H", "2i", 0.1299, 0.3692, 0.7145], ["H", "2i", 0.2239, 0.653, 0.8019], ["H", "2i", 0.3001, 0.3222, 0.8372], ["H", "2i", 0.3084, 0.1301, 0.157], ["H", "2i", 0.3279, 0.9134, 0.8812], ["H", "2i", 0.3571, 0.7789, 0.5033], ["H", "2i", 0.3807, 0.9063, 0.1691], ["H", "2i", 0.4075, 0.6323, 0.5465], ["H", "2i", 0.5002, 0.0185, 0.2973], ["V", "2i", 0.3749, 0.2956, 0.5856], ["C", "2i", 0.0277, 0.3129, 0.3512], ["C", "2i", 0.0481, 0.6453, 0.0514], ["C", "2i", 0.0843, 0.9711, 0.7358], ["C", "2i", 0.0797, 0.0824, 0.3725], ["C", "2i", 0.1275, 0.4029, 0.038], ["C", "2i", 0.1401, 0.7307, 0.7553], ["C", "2i", 0.1199, 0.4596, 0.4065], ["C", "2i", 0.1749, 0.5496, 0.0899], ["C", "2i", 0.1966, 0.8756, 0.7995], ["C", "2i", 0.2171, -0.0004, 0.456], ["C", "2i", 0.261, 0.2947, 0.0658], ["C", "2i", 0.3511, 0.6057, 0.2015], ["O", "2i", 0.0575, 0.5626, 0.3585], ["O", "2i", 0.1946, 0.8688, 0.4311], ["O", "2i", 0.2217, 0.2069, 0.1389], ["O", "2i", 0.2345, 0.3127, 0.7311], ["O", "2i", 0.274, 0.4664, 0.5085], ["O", "2i", 0.3545, 0.079, 0.553], ["O", "2i", 0.3833, 0.2867, 1.0134], ["O", "2i", 0.4072, 0.7367, 0.2335], ["O", "2i", 0.4203, 0.0073, 0.1956], ["O", "2i", 0.4473, 0.5265, 0.2762], ["O", "2i", 0.4614, 0.7241, 0.5435]], "relaxed_in": "r²SCAN+rVV10", "starting_structure": "a measured one from the Crystallography Open Database"}, "ground_state": {"method": "r²SCAN+rVV10", "program": "our DFT code", "energy_above_hull_meV_per_atom": 129, "magnetic_order": "antiferromagnetic", "kind_of_order_is_decided_in_this_method": false}, "notes_on_the_results": {"notes": ["The remaining notes are on the crystal's structure and ground state.", "Its volume ends 6% smaller than in the measured structure from which it began. The calculation leaves out thermal and zero-point expansion.", "The magnetic order is undecided, since the lowest states are too close to rank with confidence.", "The gap depends on the order: in r²SCAN+rVV10 and on the same k-points, another state, with a net moment of 2.0 μB per formula unit, has a gap that is 0.07 eV narrower."]}, "run_times": {"this_property": ["Our DFT code, r²SCAN+rVV10 single point with Bader charges (72 atoms, 60 k-points, spin-polarised): 2.8 min on 16 vCPUs (AMD EPYC)."]}}